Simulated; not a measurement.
{"formula": "Ca2MgAs2", "space_group": "Cmc2_1", "property": "lattice thermal conductivity", "of": {"temperature_K": 300}, "method": {"name": "the phonons' Boltzmann equation with three-phonon, four-phonon and isotope scattering, and wave-like tunnelling between branches, on forces from r²SCAN+rVV10", "program": "The DFT code, phono3py 4.13 and FourPhonon 1.3, with our own scripts for the force constants", "known_error": "In our test of r²SCAN near 300 K on 44 crystals that are bonded in three dimensions, it lay typically 13% above single crystals' measured values and 50% above polycrystals', and one in ten was off by a factor of 2."}, "notes": ["Ca and Mg are ordered here on sites with like surroundings, over which a real sample may mix them at random. The conductivity is the ordered model's. Scattering by disorder is left out, so the disordered alloy's may be several times lower, above all where it mixes unlike masses.", "The conductivity is a mean over directions, for the perfect lattice as it is at 0 K, whether or not that survives to this temperature.", "The force constants were fitted to the forces in 142 randomly displaced supercells, with Born charges found by perturbation theory with r²SCAN.", "The strongest bonds set the cubic forces' share, which says little of a loosely held atom.", "The carriers' medians are weighted by the heat that each mode carries, and that of the free path needn't be the product of the other two. These medians follow whichever modes still carry the heat, so more scattering can raise them.", "Branches are counted from the lowest at each wavevector.", "The phonons' mesh has 810 wavevectors, and a listed mode's share of the heat is that of all its equivalent wavevectors together. The modes nearest Γ also stand for the longer waves that the mesh misses, so their shares, and those of the lowest frequencies, depend on the mesh.", "Tunnelling between branches is in the conductivity, and is left out of the shares of the heat and of the medians.", "An element's sites are numbered in the order in which the structure lists them.", "Wavevectors q are in the reciprocal axes of the conventional cell. After ≡ comes the shortest equivalent one.", "The remaining notes are on the crystal's structure and ground state.", "The gap in r²SCAN+rVV10 is typically 20 to 30% too narrow, by our tests."], "structure": {"cell": {"a": 4.284, "b": 16.198, "c": 7.205}, "sites": [["Ca", "4a", 0, 0.0345, 0], ["Ca", "4a", 0, 0.2013, 0.3364], ["Mg", "4a", 0, 0.4022, 0.157], ["As", "4a", 0, 0.1767, 0.7513], ["As", "4a", 0, 0.4383, 0.7918]], "relaxed_in": "r²SCAN+rVV10", "starting_structure": "a calculated one, made by putting other elements into a structure from the Materials Project or the Crystallography Open Database and relaxing it with the learned potential PET-OMat"}, "values": {"conductivity_W_per_m_K": 3.2, "conductivity_by_axis_W_per_m_K": {"a": 4.1, "b": 2.5, "c": 3.0}, "isotopically_pure_conductivity_W_per_m_K": 3.2, "conductivity_in_100_nm_grains_W_per_m_K": 2.3, "conductivity_by_axis_within_one_100_nm_grain_W_per_m_K": {"a": 3.0, "b": 1.6, "c": 2.2}, "frequency_below_which_heat_is_carried_in_100_nm_grains_cm-1": {"50%": 67, "90%": 140}, "percent_of_heat_by_the_lowest_three_branches_in_100_nm_grains": 64, "lattice_thermal_diffusivity_mm2_per_s": 2.1, "isochoric_heat_capacity_MJ_per_m3_K": 1.55, "heat_carriers": {"median_free_path_nm": 24, "median_speed_km_per_s": 2.6, "median_lifetime_ps": 9.1, "percent_of_heat_capacity_that_carries_half_the_heat": 1.1}, "frequency_below_which_heat_is_carried_cm-1": {"50%": 54, "90%": 127}, "percent_of_heat_by_frequency_cm-1": {"0 to 20": 8, "20 to 40": 26, "40 to 60": 22, "60 to 80": 14, "80 to 100": 10, "100 to 120": 8, "120 to 140": 5, "140 to 160": 2, "over 160": 5}, "percent_of_heat_by_branch": {"1": 26, "2": 22, "3": 26, "4": 4, "5": 4, "6": 5, "7 to 30": 14}, "modes_that_carry_the_most_heat": [{"branch": 3, "at": "q = (1/15, 0, 0)", "equivalent_wavevectors": 2, "frequency_cm-1": 30, "speed_km_per_s": 5.6, "lifetime_ps": 39, "percent_of_heat": 2.7}, {"branch": 1, "at": "q = (0, 1/3, 0)", "equivalent_wavevectors": 2, "frequency_cm-1": 20, "speed_km_per_s": 2.9, "lifetime_ps": 100, "percent_of_heat": 2.6}, {"branch": 3, "at": "q = (0, 1/3, 1/9)", "equivalent_wavevectors": 4, "frequency_cm-1": 42, "speed_km_per_s": 4.7, "lifetime_ps": 24, "percent_of_heat": 2.5}, {"branch": 1, "at": "q = (1/15, 0, 1/9)", "equivalent_wavevectors": 4, "frequency_cm-1": 20, "speed_km_per_s": 2.6, "lifetime_ps": 89, "percent_of_heat": 2.3}, {"branch": 1, "at": "q = (0, 0, 1/9)", "equivalent_wavevectors": 2, "frequency_cm-1": 15, "speed_km_per_s": 2.9, "lifetime_ps": 120, "percent_of_heat": 2.1}, {"branch": 3, "at": "q = (0, 0, 1/9)", "equivalent_wavevectors": 2, "frequency_cm-1": 21, "speed_km_per_s": 3.9, "lifetime_ps": 63, "percent_of_heat": 2.0}, {"branch": 3, "at": "q = (0, 1/3, 0)", "equivalent_wavevectors": 2, "frequency_cm-1": 34, "speed_km_per_s": 4.9, "lifetime_ps": 27, "percent_of_heat": 2.0}, {"branch": 2, "at": "q = (1/15, 1/3, 1/9)", "equivalent_wavevectors": 8, "frequency_cm-1": 31, "speed_km_per_s": 3.0, "lifetime_ps": 27, "percent_of_heat": 2.0}], "heat_capacity_weighted_anharmonic_linewidth_percent_of_frequency": 1.4, "cubic_forces_at_classical_thermal_displacements_percent_of_harmonic": 17, "four_phonon_percent_of_heat_carrying_phonons_scattering": 5, "tunnelling_percent_of_conductivity": 5}, "ground_state": {"method": "r²SCAN+rVV10", "program": "dft", "energy_above_hull_meV_per_atom": 0, "magnetic_order": "none"}, "notes_on_the_results": {"notes": ["The conductivity would be 5% higher without four-phonon scattering, and 1% lower in the relaxation-time approximation.", "Our own correction for the longest sound waves, which phono3py's mesh samples poorly, gives 12% of the conductivity.", "The grains' walls are taken to scatter every phonon. The conductivity in grains includes 0.15 W/(m K) of tunnelling, which was calculated again with the walls' scattering added to the modes' widths. The values by axis within one grain include tunnelling.", "Tunnelling isn't calculated again for the mean values without four-phonon scattering and with one isotope of each element, but is held at 0.15 W/(m K).", "By the fitted force constants, the lowest optical mode at Γ is 93 cm⁻¹, moving the atoms mostly along b, with 77% of its kinetic energy on As (40% on As1 and 38% on As2) and 18% on Ca (12% on Ca2); and the lowest mode of the waves that double the cell, at q = (1, 0, 1/2) ≡ (0, 1, 1/2), is 42 cm⁻¹, with 55% of its kinetic energy on As (41% on As1 and 14% on As2) and 38% on Ca (27% on Ca2 and 11% on Ca1). A mode can be low because its atoms are heavy, so these shares needn't show which atom is held most loosely.", "A separate calculation of its harmonic spectrum, by frozen waves, found no imaginary mode at its own wavevectors."]}, "run_times": {"this_property": ["Drawing of randomly displaced supercells: 1 s on 4 vCPUs (AMD EPYC).", "r²SCAN+rVV10 single point, 110 runs: from 7 s (50 atoms, 4 k-points) to 43 s (50 atoms, 24 k-points) on 16 vCPUs (AMD EPYC), summing to 24 min.", "r²SCAN+rVV10 single point, 36 runs: from 18 s to 28 s (both of those: 30 atoms, 8 k-points) on 4 vCPUs (AMD EPYC), summing to 14 min.", "r²SCAN DFPT permittivity and Born charges with their ground state (10 atoms, 60 k-points, further k-points of its own for the field's response): 27 s on 16 vCPUs (AMD EPYC).", "phono3py and FourPhonon, phonon Boltzmann transport with three-phonon scattering and randomly sampled four-phonon processes, after a fit of force constants to given forces (10 atoms, 810 three-phonon q-points): 3.3 min on 16 vCPUs (AMD EPYC).", "Together these used 8.3 vCPU-hours."]}}